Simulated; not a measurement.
{"material": "amorphous Tb₀.₆P₀.₄O₁.₉ on Ge₇Sn", "family": "amorphous insulators on silicon, germanium and other cubic channels", "design": {"channel": "Ge7Sn", "host": "Tb", "guest": "P", "share": 0.4, "nitrogen": 0}, "what": "one cell of amorphous Tb₀.₆P₀.₄O₁.₉", "formula": "Tb22O68P14", "method": "Quenched from the melt with the learned potential PET-MAD, which also gave the vibrations, and relaxed with its cell in r²SCAN (our DFT code). The gap with vibrations is from one snapshot, so its difference from the gap at rest is noisy. A gap is at Γ. It passes over one filled level for every 20 anions, and up to as many empty ones that are spread over fewer than ten atoms. The optical permittivity is from r²SCAN in VASP.", "check_against_measurements": {"summary": "This method failed its check, against internal photoemission from one group on 12 channels and photoemission from seven groups on silicon. Between channels, a change in the insulator's conduction edge over the channel's valence edge was 0.68 eV off (root mean square), where 0.5 was allowed and predicting no change gives 0.70. A change of insulator was 0.69 eV off for electrons, against 0.64, and 0.87 for holes, against 0.92. Without silica, both were about twice as far off as predicting no change. Against internal photoemission, the conduction edges of insulators other than silica lay 0.5 eV too low on silicon, on average, and 0.5 eV too high on germanium. Barriers for holes were 0.7 eV too high on average, and Al₂O₃'s and HfO₂'s on silicon 0.9 to 2.3 eV too high. Nine of the alloy channels weren't compared, SiGe among them. The channel's gap, which the barrier for electrons subtracts, is unchecked, as are the density, the permittivity and the bonds.", "properties": {}}, "known_limit": "Where our DFT code holds a lanthanide's 4f shell in the core, it uses pslibrary's PAW files with an added f projector. That projector was set by agreement with VASP, so a repeat in VASP isn't wholly independent.", "caveats": ["The learned potential treated Tb as Y. DFT has Tb with its 4f shell in the core, so the edges leave out any 4f levels.", "By our own rule, a cell is partly crystallised if its cations' strongest Bragg peak is over half a perfect crystal's. Glassy ones have 0.15 to 0.4 of it, and some lie between.", "The hybrid's gaps of these glasses can miss those of real films by about 2 eV either way. Silica's is 9.9 eV against a measured 8.9 (Afanas'ev and Stesmans, 2000)."], "quench_ps": 14.7, "partly_crystallised": false, "density_g_cm3": 5.606, "optical_permittivity_zz": 3.002, "gap_ev": {"r2scan": 5.07, "hse06": 6.124, "dielectric_dependent_pbe0": 7.652, "dielectric_dependent_pbe0_with_vibrations": 7.472}, "cations": {"P": {"anions_around": 4.0, "median_bond_angstrom": 1.539}, "Tb": {"anions_around": 6.955, "median_bond_angstrom": 2.342}}, "largest_force_left_ev_angstrom": 0.039, "structure_from_learned_potential": {"lattice_angstrom": [[11.417, 0.0, 0.0], [0.0, 11.417, 0.0], [0.0, 0.0, 11.417]], "sites_fractional": [["O", 0.6274, 0.1924, 0.1887], ["O", 0.5194, 0.4971, 0.9544], ["Tb", 0.1158, 0.9606, 0.7247], ["O", 0.9355, 0.9207, 0.7982], ["P", 0.1025, 0.7698, 0.5091], ["Tb", 0.8742, 0.0951, 0.9646], ["O", 0.2361, 0.048, 0.0235], ["O", 0.4879, 0.8868, 0.925], ["Tb", 0.1044, 0.5411, 0.0016], ["O", 0.712, 0.8888, 0.7983], ["O", 0.2879, 0.4727, 0.0114], ["O", 0.1249, 0.3883, 0.6121], ["Tb", 0.3941, 0.3505, 0.9189], ["O", 0.9861, 0.7015, 0.0405], ["O", 0.9878, 0.7664, 0.4433], ["Tb", 0.4078, 0.5921, 0.1106], ["P", 0.8431, 0.4493, 0.375], ["O", 0.5041, 0.9396, 0.6527], ["Tb", 0.1621, 0.5158, 0.3267], ["O", 0.7482, 0.8026, 0.3813], ["Tb", 0.2322, 0.2514, 0.683], ["O", 0.7732, 0.1264, 0.7907], ["P", 0.8343, 0.8462, 0.7517], ["P", 0.1667, 0.143, 0.9623], ["O", 0.5235, 0.5267, 0.5314], ["Tb", 0.0917, 0.5602, 0.6855], ["O", 0.846, 0.7145, 0.7574], ["O", 0.5751, 0.5083, 0.1856], ["O", 0.5221, 0.7008, 0.3983], ["O", 0.0746, 0.0869, 0.8774], ["O", 0.1855, 0.8742, 0.4812], ["Tb", 0.185, 0.0849, 0.4195], ["O", 0.7819, 0.5693, 0.3859], ["P", 0.9591, 0.9721, 0.2449], ["O", 0.7366, 0.4981, 0.954], ["O", 0.9394, 0.0629, 0.1514], ["Tb", 0.3388, 0.7775, 0.3821], ["P", 0.5867, 0.1395, 0.0708], ["O", 0.5529, 0.247, 0.9949], ["O", 0.4815, 0.0624, 0.1036], ["O", 0.0746, 0.9774, 0.3028], ["P", 0.3604, 0.2851, 0.3884], ["P", 0.2652, 0.7328, 0.8756], ["O", 0.1024, 0.116, 0.5965], ["Tb", 0.6495, 0.6627, 0.2555], ["O", 0.6633, 0.9362, 0.2298], ["O", 0.5182, 0.7526, 0.1358], ["P", 0.729, 0.928, 0.3451], ["O", 0.2482, 0.2202, 0.8841], ["O", 0.6592, 0.001, 0.4339], ["O", 0.9446, 0.8428, 0.2005], ["O", 0.0803, 0.7743, 0.6427], ["Tb", 0.6438, 0.855, 0.023], ["Tb", 0.4949, 0.0638, 0.3076], ["O", 0.8007, 0.3605, 0.4642], ["O", 0.3357, 0.1835, 0.3008], ["O", 0.3945, 0.0216, 0.482], ["O", 0.414, 0.7179, 0.5798], ["O", 0.396, 0.348, 0.7299], ["Tb", 0.361, 0.9081, 0.0673], ["O", 0.8554, 0.9894, 0.3381], ["O", 0.6794, 0.0622, 0.0116], ["O", 0.9777, 0.4588, 0.3939], ["Tb", 0.9872, 0.2858, 0.1859], ["P", 0.5235, 0.6594, 0.529], ["O", 0.824, 0.4029, 0.2482], ["O", 0.9148, 0.544, 0.6214], ["O", 0.845, 0.2628, 0.0459], ["O", 0.7072, 0.3179, 0.7059], ["O", 0.2916, 0.2462, 0.4991], ["Tb", 0.84, 0.4733, 0.7791], ["O", 0.8243, 0.8795, 0.6172], ["P", 0.8929, 0.7812, 0.0842], ["P", 0.8036, 0.2237, 0.7031], ["O", 0.6251, 0.6863, 0.9105], ["P", 0.6263, 0.5531, 0.8949], ["O", 0.6313, 0.7101, 0.5935], ["Tb", 0.8293, 0.6942, 0.5402], ["O", 0.1605, 0.6553, 0.8453], ["O", 0.1726, 0.6548, 0.4834], ["O", 0.1015, 0.2222, 0.0463], ["Tb", 0.686, 0.0154, 0.6337], ["O", 0.2871, 0.6437, 0.2579], ["O", 0.2454, 0.8585, 0.8323], ["Tb", 0.6905, 0.3727, 0.1073], ["O", 0.2756, 0.7336, 0.0126], ["O", 0.8125, 0.1617, 0.5839], ["O", 0.9177, 0.2883, 0.7291], ["O", 0.0762, 0.4549, 0.1705], ["O", 0.7806, 0.7185, 0.1227], ["O", 0.491, 0.2844, 0.4188], ["O", 0.3206, 0.0633, 0.6847], ["P", 0.4296, 0.045, 0.6104], ["O", 0.0133, 0.4845, 0.847], ["O", 0.6321, 0.5248, 0.7646], ["Tb", 0.5172, 0.7831, 0.7673], ["O", 0.3136, 0.4014, 0.3446], ["O", 0.0555, 0.2193, 0.3607], ["O", 0.3698, 0.9238, 0.2661], ["Tb", 0.9846, 0.2878, 0.5235], ["O", 0.3742, 0.675, 0.8253], ["O", 0.522, 0.145, 0.619], ["Tb", 0.5401, 0.3539, 0.6078], ["O", 0.8506, 0.8837, 0.0092]]}, "structure_after_r2scan": {"lattice_angstrom": [[11.226, 0.197, 0.058], [0.197, 11.414, -0.025], [0.058, -0.025, 11.603]], "sites_fractional": [["O", 0.6136, 0.1999, 0.1901], ["O", 0.5441, 0.4788, 0.9601], ["Tb", 0.1274, 0.948, 0.6929], ["O", 0.9508, 0.9159, 0.8056], ["P", 0.1152, 0.7589, 0.494], ["Tb", 0.8676, 0.0959, 0.9672], ["O", 0.2275, 0.0601, 0.0034], ["O", 0.4801, 0.8847, 0.9438], ["Tb", 0.1027, 0.5439, 0.9935], ["O", 0.7229, 0.8835, 0.8001], ["O", 0.293, 0.4843, 0.0055], ["O", 0.1196, 0.3738, 0.6073], ["Tb", 0.3964, 0.3608, 0.9062], ["O", 0.9692, 0.6905, 0.0428], ["O", 0.0021, 0.7538, 0.4245], ["Tb", 0.414, 0.6132, 0.0822], ["P", 0.8439, 0.4498, 0.3692], ["O", 0.5126, 0.9292, 0.6594], ["Tb", 0.1616, 0.5173, 0.3047], ["O", 0.748, 0.8066, 0.3882], ["Tb", 0.223, 0.2357, 0.6844], ["O", 0.7665, 0.1366, 0.7952], ["P", 0.8508, 0.8427, 0.7571], ["P", 0.1581, 0.1495, 0.9331], ["O", 0.5457, 0.519, 0.54], ["Tb", 0.103, 0.5492, 0.6785], ["O", 0.866, 0.7108, 0.7605], ["O", 0.5639, 0.5236, 0.1859], ["O", 0.506, 0.6999, 0.4261], ["O", 0.1115, 0.0985, 0.8193], ["O", 0.1888, 0.8711, 0.4802], ["Tb", 0.1926, 0.0757, 0.4005], ["O", 0.7837, 0.5722, 0.3868], ["P", 0.9611, 0.9668, 0.2416], ["O", 0.7577, 0.5086, 0.9655], ["O", 0.9306, 0.058, 0.1529], ["Tb", 0.342, 0.7775, 0.344], ["P", 0.5772, 0.1416, 0.0763], ["O", 0.5339, 0.2417, 0.9983], ["O", 0.4823, 0.0545, 0.1137], ["O", 0.0837, 0.9668, 0.2865], ["P", 0.3556, 0.2847, 0.3901], ["P", 0.2699, 0.7325, 0.8736], ["O", 0.1005, 0.1086, 0.5754], ["Tb", 0.6374, 0.6632, 0.2773], ["O", 0.6657, 0.9501, 0.2443], ["O", 0.4911, 0.7754, 0.1816], ["P", 0.7345, 0.9336, 0.3562], ["O", 0.2381, 0.249, 0.892], ["O", 0.6688, 0.0102, 0.4459], ["O", 0.9455, 0.8384, 0.1972], ["O", 0.0822, 0.7536, 0.6239], ["Tb", 0.6287, 0.8694, 0.0573], ["Tb", 0.4964, 0.0722, 0.3147], ["O", 0.8013, 0.3607, 0.4552], ["O", 0.3295, 0.1927, 0.2961], ["O", 0.4061, 0.0088, 0.4826], ["O", 0.4316, 0.6923, 0.6326], ["O", 0.3875, 0.3475, 0.7194], ["Tb", 0.3394, 0.9224, 0.075], ["O", 0.8653, 0.9843, 0.3441], ["O", 0.6754, 0.065, 0.0182], ["O", 0.9808, 0.4556, 0.382], ["Tb", 0.9809, 0.281, 0.1773], ["P", 0.5312, 0.652, 0.5513], ["O", 0.8191, 0.4075, 0.2439], ["O", 0.9227, 0.5398, 0.6138], ["O", 0.827, 0.2598, 0.0518], ["O", 0.6927, 0.3339, 0.7174], ["O", 0.2945, 0.2388, 0.4994], ["Tb", 0.8416, 0.4887, 0.7734], ["O", 0.8453, 0.8796, 0.6245], ["P", 0.8804, 0.7777, 0.0911], ["P", 0.7921, 0.2363, 0.7098], ["O", 0.6065, 0.6854, 0.9741], ["P", 0.6403, 0.5653, 0.9226], ["O", 0.6478, 0.7061, 0.593], ["Tb", 0.8444, 0.6969, 0.5372], ["O", 0.1755, 0.648, 0.8349], ["O", 0.1987, 0.6529, 0.4609], ["O", 0.0503, 0.1969, 0.0024], ["Tb", 0.6938, 0.0139, 0.6444], ["O", 0.2766, 0.647, 0.2264], ["O", 0.2646, 0.8437, 0.8014], ["Tb", 0.677, 0.3776, 0.1079], ["O", 0.2497, 0.7579, 0.005], ["O", 0.795, 0.1754, 0.5911], ["O", 0.9092, 0.2954, 0.7296], ["O", 0.0798, 0.4398, 0.1532], ["O", 0.7688, 0.7254, 0.144], ["O", 0.4915, 0.2726, 0.4108], ["O", 0.3185, 0.049, 0.6782], ["P", 0.4341, 0.0308, 0.6101], ["O", 0.0197, 0.4854, 0.8378], ["O", 0.6454, 0.5813, 0.7926], ["Tb", 0.5305, 0.7753, 0.7858], ["O", 0.3122, 0.407, 0.3588], ["O", 0.0519, 0.211, 0.3469], ["O", 0.3389, 0.9535, 0.2715], ["Tb", 0.983, 0.2771, 0.5152], ["O", 0.3922, 0.6671, 0.8693], ["O", 0.519, 0.1351, 0.6221], ["Tb", 0.5323, 0.3386, 0.5961], ["O", 0.8365, 0.8786, 0.0151]]}, "run_times": ["r²SCAN and HSE06 on the channel's crystal in our DFT code (8 atoms): 55 s on 16 vCPUs (Intel Xeon).", "melt, quench and vibrations of the glass with PET-MAD, 6 runs (104 atoms): 1,727 to 1,852 s each on 4 vCPUs (AMD EPYC).", "r²SCAN relaxation of the glass in our DFT code, 6 runs (104 atoms): 229 to 888 s each on 16 vCPUs (AMD EPYC, Intel Xeon).", "levels of the glass in our DFT code, once with HSE06 and twice with dielectric-dependent PBE0, 6 runs (104 atoms): 313 to 579 s each on 16 vCPUs (Intel Xeon).", "melt and quench of the insulator on the channel with PET-MAD, 10 runs (237 atoms): 518 to 1,222 s each on 16 vCPUs (AMD EPYC, Intel Xeon).", "r²SCAN relaxation of the stack in our DFT code, 10 runs (237 atoms): 330 to 985 s each on 16 vCPUs (AMD EPYC, Intel Xeon)."]}